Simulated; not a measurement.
{"formula": "Ba2MgPd4In3", "space_group": "P-4m2", "property": "relaxed structure and formation energy", "method": {"name": "r²SCAN", "program": "dft", "known_error": "On alloys and other crystals with few anions or none in our tests, it missed measured formation enthalpies by 0.05 eV per atom and volumes by 1.5% on average. Its competing phases and elements may have used any of our builds. Put on one zero, their energies agreed within 0.13 meV per atom in nine of ten, but about one magnetic run in fifty ended in another state."}, "notes": ["A learned potential took the relaxation's first steps, and DFT finished it. No distortion of lower symmetry was looked for, except any that an order of spins or orbitals brings, so the crystal may be unstable against one.", "The hull is built from a list of measured and predicted phases of these elements, in the same method. Most of those were relaxed by a learned potential and then loosely by DFT, which in a few left the potential's cell as it was.", "In our tests the cohesive energies of 22 transition metals missed by 0.4 eV per atom on average, and a compound carries its elements' errors in proportion.", "The states at the Fermi level are averaged over about 0.1 eV.", "A label such as Pd1 counts that element's sites, in the structure's order.", "Our list of phases has no other structure of this formula, so none was compared."], "structure": {"cell": {"a": 4.794, "c": 10.684}, "sites": [["Ba", "2g", 0, 0.5, 0.2621], ["Mg", "1a", 0, 0, 0], ["Pd", "1c", 0.5, 0.5, 0.5], ["Pd", "1d", 0, 0, 0.5], ["Pd", "2g", 0, 0.5, 0.875], ["In", "1b", 0.5, 0.5, 0], ["In", "2g", 0, 0.5, 0.6184]], "relaxed_in": "r²SCAN", "before_relaxation": {"source": "a calculated one from the Alexandria database", "space_group": "P-4m2", "cell": {"a": 4.809, "c": 10.848}, "sites": [["Ba", "2g", 0, 0.5, 0.261], ["Mg", "1a", 0, 0, 0], ["Pd", "1c", 0.5, 0.5, 0.5], ["Pd", "1d", 0, 0, 0.5], ["Pd", "2g", 0, 0.5, 0.8744], ["In", "1b", 0.5, 0.5, 0], ["In", "2g", 0, 0.5, 0.6205]]}}, "values": {"formation_energy_eV_per_atom": -0.656, "energy_above_hull_meV_per_atom": 42, "cohesive_energy_eV_per_atom": 3.59, "band_gap_eV": 0.0, "states_at_fermi_level_per_eV_per_atom": 0.55, "unenhanced_sommerfeld_coefficient_mJ_per_K2_per_mol_of_atoms": 1.3, "density_g_per_cm3": 7.23, "volume_Å3_per_atom": 24.55, "magnetic_order": "none", "dimensions_of_bonding": 3, "is_polar": false, "nearest_neighbours_Å": {"Pd–In": 2.71, "Mg–Pd": 2.74, "Ba–Pd": 3.49}, "neighbours": {"Ba": "8 Pd (4 at 3.49 and 4 at 3.69 Å), 7 In (4 at 3.62, 2 at 3.69 and 1 at 3.81 Å) and 2 Mg at 3.69 Å", "Mg": "4 Pd at 2.74 Å, 4 In at 3.39 Å and 4 Ba at 3.69 Å", "Pd1 and Pd2": "4 In at 2.71 Å, 4 Pd at 3.39 Å and 4 Ba at 3.49 Å", "Pd3": "3 In at 2.74 Å, 2 Mg at 2.74 Å and 4 Ba at 3.69 Å", "In1": "4 Pd at 2.74 Å, 4 Mg at 3.39 Å and 4 Ba at 3.69 Å", "In2": "5 Pd (4 at 2.71 and 1 at 2.74 Å) and 5 Ba (4 at 3.62 and 1 at 3.81 Å)"}, "lowest_mixture_of_other_formulas": [{"formula": "BaPdIn", "space_group": "C2/m", "share_of_atoms": 0.3, "formation_energy_eV_per_atom": -0.687, "structure_is_from": "Alexandria"}, {"formula": "BaPd3In2", "space_group": "P6mm", "share_of_atoms": 0.3, "formation_energy_eV_per_atom": -0.707, "structure_is_from": "our own calculations"}, {"formula": "MgPd", "space_group": "Pm-3m", "share_of_atoms": 0.2, "formation_energy_eV_per_atom": -0.717, "structure_is_from": "the Materials Project"}, {"formula": "BaPdIn2", "space_group": "Cmcm", "share_of_atoms": 0.2, "formation_energy_eV_per_atom": -0.685, "structure_is_from": "the Materials Project"}], "energy_above_that_mixture_meV_per_atom": 42}, "notes_on_the_results": {"notes": ["The formation energy is relative to bcc Ba, hcp Mg, fcc Pd (ferromagnetic in r²SCAN, unlike the real metal; the moments lower that metal by about 10 meV per Pd atom) and tetragonal In.", "No lower state came from starting with parallel or opposed spins."]}, "run_times": {"relaxation_and_ground_state": ["The learned potential PET-MAD, first guess at the structure, which DFT may not use (10 atoms): 13 s on 4 vCPUs (AMD EPYC).", "r²SCAN single point, 10 runs: from 16 s (10 atoms, 128 k-points, light settings) to 48 s (20 atoms, 64 k-points, spin-polarised, light settings) on 4 vCPUs (AMD EPYC), summing to 4.4 min.", "r²SCAN single point (20 atoms, 64 k-points, spin-polarised, light settings): 19 s on 16 vCPUs (AMD EPYC).", "r²SCAN relaxation (10 atoms, 192 k-points, 5 steps): 13 s on 16 vCPUs (AMD EPYC).", "r²SCAN single point with band energies (10 atoms, 192 k-points, bands at 93 k-points): 16 s on 16 vCPUs (AMD EPYC).", "Together these used 31 vCPU-minutes."]}}